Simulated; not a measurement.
{"material": "amorphous Si₈₂Al₁₈ oxynitride with 73% N", "nominal_atomic_percent": {"Al": 7.5, "N": 42.57, "O": 15.75, "Si": 34.18}, "how_its_cells_were_made": "The learned potential PET-MAD-S 1.6 cooled 6 melts of about 102 atoms (starting temperature 3800 to 4200 K) at 84 to 92 K/ps, with its pressure corrected to DFT's, to 45% of their starting temperature, and then to 300 K in a few ps. VASP, in r²SCAN+rVV10 without spin, then relaxed each glass's atoms and volume at 0 K. Springs kept the hot anions from pairing. So fast a quench leaves more disorder than a real glass has, and the composition may really crystallise or unmix.", "cell": "Number 2 of 6. One cell's values scatter about the glass's.", "atoms_in_the_cell": {"Al": 7, "N": 43, "O": 16, "Si": 35}, "structure": {"method": "A learned potential's quench, last relaxed in r²SCAN+rVV10 by our DFT code.", "cubic_cell_side_angstrom": 10.489, "positions_angstrom": {"Al": [[8.36, 5.38, 8.32], [7.7, 1.56, 10.4], [0.45, 3.33, 8.1], [0.82, 5.17, 0.27], [1.91, 2.65, 3.87], [4.83, 8.91, 9.19], [10.09, 2.76, 1.88]], "N": [[1.5, 9.01, 1.49], [5.3, 5.97, 0.45], [8.32, 1.1, 5.87], [10.08, 4.87, 8.02], [1.43, 3.49, 9.87], [1.18, 9.54, 9.54], [9.39, 9.29, 0.58], [5.51, 0.55, 4.97], [7.09, 0.1, 0.78], [7.14, 4.48, 2.17], [10.08, 7.61, 2.88], [5.98, 1.84, 7.23], [0.24, 1.68, 7.41], [4.52, 3.86, 6.39], [7.74, 7.55, 1.34], [6.75, 3.3, 4.96], [1.14, 7.45, 7.79], [2.16, 4.3, 4.55], [6.14, 1.95, 2.54], [8.34, 1.74, 8.65], [0.59, 1.31, 0.97], [2.05, 3.67, 7.25], [3.66, 1.98, 0.95], [6.0, 9.2, 2.86], [0.35, 6.95, 0.21], [7.83, 5.45, 10.07], [3.41, 1.17, 6.61], [9.36, 9.67, 7.81], [1.77, 1.15, 4.86], [8.97, 2.53, 3.38], [8.79, 6.95, 7.51], [2.59, 5.41, 0.89], [2.05, 6.43, 3.2], [1.55, 3.35, 2.21], [2.76, 6.15, 6.08], [3.21, 5.62, 8.8], [1.3, 9.93, 6.6], [4.32, 4.25, 2.56], [6.54, 8.28, 9.75], [10.49, 6.3, 5.35], [6.18, 2.45, 9.93], [4.31, 7.88, 7.71], [3.85, 2.66, 8.86]], "O": [[3.58, 9.96, 4.06], [6.81, 8.61, 6.89], [3.67, 2.1, 3.72], [1.48, 8.66, 4.29], [7.08, 4.16, 7.62], [5.09, 8.11, 5.09], [7.82, 7.05, 4.03], [7.92, 0.14, 3.41], [5.61, 6.58, 2.95], [9.14, 8.59, 5.45], [6.07, 6.05, 6.25], [3.29, 7.8, 10.22], [10.22, 0.05, 4.1], [9.88, 4.65, 1.32], [8.63, 2.81, 0.7], [4.59, 0.1, 9.58]], "Si": [[0.6, 9.14, 7.96], [3.68, 6.13, 10.38], [9.19, 0.9, 7.43], [3.7, 0.88, 4.91], [2.85, 6.9, 7.6], [4.64, 1.68, 10.0], [5.55, 7.61, 6.54], [1.93, 2.41, 0.76], [7.69, 9.11, 0.31], [0.45, 10.16, 0.56], [10.36, 6.34, 7.17], [6.11, 4.41, 6.16], [2.75, 3.94, 8.79], [1.67, 1.13, 6.65], [2.62, 4.9, 2.52], [9.62, 7.69, 1.25], [9.39, 7.34, 4.43], [1.63, 8.15, 10.48], [5.12, 9.5, 4.29], [7.31, 3.14, 3.31], [6.9, 2.6, 8.39], [8.96, 1.02, 4.25], [6.77, 6.74, 10.48], [1.6, 5.97, 4.79], [8.28, 4.43, 0.86], [2.97, 4.45, 6.08], [6.81, 7.66, 2.9], [1.29, 7.96, 2.84], [6.69, 0.28, 2.4], [4.36, 2.36, 7.27], [8.44, 8.49, 6.95], [1.03, 10.05, 4.93], [4.53, 2.55, 2.36], [6.66, 1.58, 5.71], [5.57, 5.26, 2.03]]}}, "density": {"method": "The volume that VASP's r²SCAN+rVV10 gave after the learned potential's quench.", "known_error": "It was 4% from the measured density (root mean square) in 45 oxide glasses and dense films.", "g_per_cm3": 2.92}, "thermal_conductivity": {"method": "Calculated by the harmonic theory of Allen and Feldman, in r²SCAN+rVV10 without spin, by our plane-wave PAW DFT code. That relaxed the cell's atoms again at its volume, to 0.003 eV/Å, and found its force constants by perturbation theory, at 500 eV and Γ. They were interpolated to 4×4×4 wavevectors, with the long-ranged forces of the Born charges. A mode's diffusivity sums its couplings to the others by the heat flux, and we gave that sum's delta function a Gaussian's standard deviation of 1.8 meV, which is four spacings of the lower half of the modes. The modes have Bose–Einstein statistics, and the structure is frozen at every temperature. Anharmonicity, the long free paths of sound waves, any electrons' heat and a film's interfaces are left out.", "known_error": "It usually reads low, and it failed its check on films. For about 55 bulk oxide glasses at room temperature, it gave a median 0.8 of the measured value, and 0.65 to 1.1 for eight in ten. About a quarter of those were measured as diffusivities, which we multiplied by our own heat capacities. For 19 oxide and nitride films the median was 0.8 too, but that range was 0.5 to 1.6, and it predicted the changes between one laboratory's films no better than assuming none. In–Zn and In–Ga–Zn oxides read 0.45 to 0.75, and no oxide of Hf or Zr could be checked. Other temperatures are nearly unchecked, and the cold values can be much lower still, as Si₃N₄'s was at 100 K.", "cautions": ["Some of these results are doubtful; see the notes after them."], "at_300_k_w_per_m_k": 1.35, "along_x_y_and_z_at_300_k_w_per_m_k": [1.41, 1.35, 1.29], "by_temperature_w_per_m_k": {"100 K": 0.495, "150 K": 0.801, "200 K": 1.04, "250 K": 1.22, "300 K": 1.35, "400 K": 1.53, "500 K": 1.65, "600 K": 1.72}, "notes_on_the_results": {"cautions": ["In this cell, halving or doubling the Gaussian changes the value at 100 K by 16%."]}}, "dielectric_response": {"method": "Perturbation theory in r²SCAN+rVV10 by our DFT code, on a shifted 2×2×2 mesh, with the ions' part from the harmonic modes at Γ. One soft mode can dominate that part in a cell.", "known_error": "These weren't themselves checked against measurements. In 356 oxide cells both constants were a median 2% above those of a method in VASP, whose static constant erred by about 25% against measured oxides. That one was 1.6 to 1.8 times too high for five of nine films with much La or Zr, and only 0.4 to 0.6 of the four highest measured constants, those of Nb₂O₅, SrTa₂O₆, LaLuO₃ and a bismuth borate.", "electronic_dielectric_constant": 3.61, "static_dielectric_constant": 7.61, "mean_born_charges_e": {"Al": 2.79, "N": -2.35, "O": -1.98, "Si": 3.23}}, "run_times": ["r²SCAN+rVV10 relaxation, perturbation theory with a field and Allen–Feldman sums in our DFT code (101 atoms): 349 s on 16 vCPUs (AMD EPYC)."]}